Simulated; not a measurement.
{"material": "amorphous SiO₂/largely crystalline HfO₂ with an oxide layer of 50% P and 50% Zr", "family": "dipole layers between amorphous silica and largely crystalline hafnia", "design": {"dopant": "Zr", "codopant": "P", "share": 50}, "added_cations_1e14_per_cm2": {"P": 3.63, "Zr": 3.63}, "method": "Learned potentials made this structure. NEP89 quenched the two films, and PET-MAD relaxed them, and then, with every mass set to 25 u, melted the middle of the stack at 5000 K, held it at 3200 K for 4.5 ps, cooled it to 1400 K in 9 ps and then to 100 K, and relaxed it. r²SCAN at 500 eV (PAW, Γ point, dipole correction) then relaxed it for up to 12 steps, towards 0.12 eV/Å. Atoms tagged 0 stayed where the potentials put them, and those tagged 2 moved as one body. The undoped stacks' and crystalline oxides' values were calculated beforehand in the DFT code, with the same PAW files. A threshold shift is the vacuum step of a blank, which is the same stack with a layer of HfO₂, less this stack's. In trials with P alone, no chain of bonds joined the silica to the hafnia in 3 of 16 cells. The shift of such a cell is that of two separate faces with the oxide between them, and not of a bonded gate stack.", "check_against_measurements": "This method missed its check: for six elements, differences between mean shifts were 0.32 V off, where 0.25 was allowed and predicting no change gives 0.44. That supports a large change's direction, and not its size. The other quantities are unchecked. No measured shift was compared for P. No measured shift was compared for Zr.", "limits": "There is no silicon channel, gate metal or fixed charge, and the layer was put at the interface by hand. The potentials have no explicit long-range electrostatics. PET-MAD's energies favour large dipoles more than r²SCAN's do, so it probably exaggerates differences between layers. The slab's free faces can set its gap. The melt's height is fixed by an assumed volume for each oxide, which the added thickness mostly repeats.", "note": "This is one small glass. Its step scatters from glass to glass by 0.6 to 1.2 V, depending on the layer, so only the mean of many is a prediction. A state's shares are as the DFT code divides it among the atoms, and another division would give other shares.", "zero_of_the_shifts": "The blank only adds HfO₂ to HfO₂, which should shift nothing, yet its vacuum step lies 0.26 ± 0.05 V from that of the stack with no layer, for an unknown cause. So the zero of these shifts is unsure by about that much, and those from the blank were mostly more negative than the measured ones.", "threshold_shift_of_all_cells_V": {"mean": -0.347, "standard_error": 0.082, "cells": 127, "mean_from_the_stack_with_no_layer": -0.082}, "r2SCAN": {"vacuum_step_hafnia_less_silica_eV": -2.182, "slab_gap_eV": 4.034, "highest_filled_state_shares": {"O": 0.96, "Si": 0.02, "Hf": 0.0, "P": 0.0, "Zr": 0.01}, "lowest_empty_state_shares": {"O": 0.43, "Si": 0.0, "Hf": 0.56, "P": 0.0, "Zr": 0.01}, "threshold_shift_V": 0.502, "largest_force_left_eV_per_angstrom": 0.074, "dopants": {"P": {"effective_coordination_number": 3.95, "oxygen_bond_angstrom": 1.537, "share_of_its_oxygens_on_Si": 0.06, "share_of_its_oxygens_on_Hf": 0.75}, "Zr": {"effective_coordination_number": 4.59, "oxygen_bond_angstrom": 2.041, "share_of_its_oxygens_on_Si": 0.37, "share_of_its_oxygens_on_Hf": 0.42}}, "Si_O_Si_bridges": 44, "oxygens_on_one_Si": 8, "O_O_bonds": 0}, "structure_from_the_learned_potentials": {"cell_angstrom": [10.5, 10.5, 30.0], "elements": "O O Si O O Si O Si Si O O O Si O O O O O O O O O O Si O O O O O Si Si O Si Si O O O O Si O O O O Si Si O Si Si Si O O Si Si O Si O O O Si O O O Si O Si O O Si O O O Si O O Hf O O O Hf O Hf O O O O O O Hf O O Hf O O O O O Hf O Hf O Hf O Hf O Hf Hf O Hf Hf Hf O Hf O O Hf O O Hf O Hf O Hf O O O O O O O O Hf Hf O Hf O O O O Hf O Hf O O O P O O O O O O O P Zr O O O O Zr O P P Zr O O O Zr O O O", "tags": "10111001000001111011110001100110010111100010001010000010110100100001101012122121121112211211112112221122221222212121212211221221111211122221121211111111111111111111111111", "positions_angstrom": [[6.699, 7.397, 11.255], [4.267, 9.809, 8.867], [3.223, 1.42, 11.925], [9.643, 3.258, 13.753], [3.714, 10.398, 12.366], [1.011, 0.326, 6.82], [6.202, 9.382, 6.946], [8.318, 0.396, 12.112], [4.406, 6.244, 7.288], [1.91, 1.123, 5.718], [3.037, 5.492, 7.679], [6.726, 3.792, 5.259], [10.164, 8.204, 6.707], [0.989, 6.234, 10.173], [9.688, 1.314, 11.96], [2.338, 1.955, 13.209], [8.454, 3.582, 11.442], [7.624, 4.59, 7.677], [2.342, 9.085, 10.534], [8.1, 0.049, 13.696], [4.266, 2.679, 11.695], [2.707, 1.106, 10.364], [8.337, 10.475, 7.937], [10.288, 6.881, 9.248], [7.386, 8.302, 8.985], [1.863, 3.908, 9.387], [8.355, 9.498, 11.272], [5.408, 3.419, 7.54], [9.9, 5.67, 8.242], [3.017, 8.945, 12.028], [5.437, 6.854, 12.065], [10.489, 1.35, 7.525], [3.357, 1.663, 6.245], [1.472, 4.758, 10.698], [8.288, 2.269, 6.605], [0.462, 3.798, 11.526], [2.746, 4.922, 11.67], [10.5, 6.757, 13.673], [7.906, 8.142, 10.506], [9.252, 4.658, 5.755], [2.946, 2.609, 7.526], [0.332, 9.541, 6.094], [4.145, 7.782, 11.918], [2.288, 4.052, 7.854], [7.985, 3.82, 6.287], [8.599, 2.178, 9.241], [7.616, 2.632, 10.465], [4.647, 9.438, 7.326], [2.772, 10.24, 9.45], [0.233, 6.815, 6.072], [1.908, 10.267, 8.044], [6.268, 4.406, 8.53], [8.918, 1.454, 7.843], [4.84, 5.424, 5.922], [4.072, 4.203, 12.287], [10.433, 8.205, 8.321], [1.952, 8.538, 13.181], [6.434, 3.588, 9.894], [7.622, 9.087, 7.6], [9.18, 7.17, 10.388], [4.16, 0.255, 6.473], [5.475, 5.844, 8.497], [9.754, 2.948, 12.186], [4.175, 7.852, 7.079], [10.364, 5.351, 6.71], [8.543, 8.26, 6.547], [1.026, 4.237, 6.853], [0.893, 7.966, 14.275], [8.788, 8.268, 17.281], [4.233, 2.712, 5.329], [7.174, 1.315, 11.335], [5.255, 3.833, 5.944], [7.951, 7.567, 14.974], [6.719, 0.796, 24.681], [1.142, 9.455, 20.211], [6.722, 4.295, 24.691], [1.468, 0.794, 24.682], [5.99, 0.848, 21.11], [2.764, 9.536, 24.313], [4.935, 3.625, 16.865], [5.46, 10.123, 17.569], [9.489, 2.543, 22.922], [1.641, 0.213, 18.573], [3.693, 0.424, 17.222], [6.667, 9.355, 16.188], [9.161, 7.795, 24.734], [6.767, 6.042, 22.729], [6.848, 2.655, 20.657], [9.955, 5.24, 16.612], [6.764, 9.545, 22.724], [1.435, 6.056, 20.576], [5.421, 7.65, 21.061], [2.666, 4.306, 20.313], [5.713, 4.261, 21.174], [6.768, 2.552, 22.727], [8.076, 4.281, 20.18], [9.163, 4.301, 18.385], [1.516, 6.04, 22.729], [2.766, 2.539, 24.315], [6.72, 7.796, 24.683], [6.798, 5.908, 20.468], [8.96, 0.484, 17.21], [8.015, 9.542, 24.308], [4.236, 9.538, 22.922], [0.102, 0.793, 23.208], [8.016, 2.541, 24.312], [10.395, 9.144, 14.808], [8.016, 6.042, 24.314], [2.765, 6.037, 24.317], [0.101, 7.792, 23.208], [3.909, 7.789, 24.74], [4.178, 7.614, 19.416], [3.914, 4.288, 24.741], [2.608, 8.065, 20.593], [5.35, 7.79, 23.212], [10.466, 5.832, 19.063], [4.238, 6.04, 22.929], [6.479, 9.42, 20.67], [1.468, 7.789, 24.684], [0.105, 4.293, 23.212], [0.061, 3.037, 18.87], [9.389, 7.667, 19.091], [9.16, 0.79, 24.733], [9.487, 9.544, 22.916], [7.217, 10.058, 18.802], [3.908, 0.784, 24.735], [1.518, 2.549, 22.728], [2.494, 4.635, 17.01], [0.32, 4.368, 21.168], [0.7, 0.833, 21.033], [3.727, 4.355, 18.541], [5.355, 4.292, 23.216], [8.334, 1.606, 19.47], [1.259, 2.729, 20.414], [0.817, 8.122, 18.522], [4.241, 2.542, 22.928], [1.514, 9.54, 22.725], [9.164, 4.29, 24.735], [5.35, 0.79, 23.209], [4.813, 9.594, 19.49], [6.98, 7.376, 16.977], [1.471, 4.292, 24.69], [0.092, 7.765, 21.011], [9.488, 6.042, 22.925], [8.614, 0.328, 18.674], [7.498, 3.556, 17.366], [5.226, 5.274, 11.841], [2.708, 6.28, 18.807], [1.624, 7.366, 15.631], [7.887, 5.384, 13.746], [5.882, 7.022, 13.649], [9.536, 9.868, 19.473], [2.457, 1.194, 17.738], [2.563, 3.143, 14.869], [1.87, 1.846, 16.499], [1.302, 4.495, 14.619], [2.847, 2.318, 18.788], [5.668, 2.86, 18.98], [9.912, 5.065, 14.526], [5.14, 8.005, 17.618], [7.048, 6.408, 14.441], [6.127, 2.881, 17.464], [1.277, 6.277, 17.207], [6.431, 5.883, 15.761], [7.826, 7.85, 20.465], [4.029, 4.068, 13.9], [8.625, 9.684, 15.432], [7.835, 6.228, 18.53], [5.197, 5.802, 19.178], [6.236, 1.449, 16.973]]}, "structure_after_r2SCAN": {"cell_angstrom": [10.5, 10.5, 30.0], "elements": "O O Si O O Si O Si Si O O O Si O O O O O O O O O O Si O O O O O Si Si O Si Si O O O O Si O O O O Si Si O Si Si Si O O Si Si O Si O O O Si O O O Si O Si O O Si O O O Si O O Hf O O O Hf O Hf O O O O O O Hf O O Hf O O O O O Hf O Hf O Hf O Hf O Hf Hf O Hf Hf Hf O Hf O O Hf O O Hf O Hf O Hf O O O O O O O O Hf Hf O Hf O O O O Hf O Hf O O O P O O O O O O O P Zr O O O O Zr O P P Zr O O O Zr O O O", "tags": "10111001000001111011110001100110010111100010001010000010110100100001101012122121121112211211112112221122221222212121212211221221111211122221121211111111111111111111111111", "positions_angstrom": [[6.789, 7.52, 11.324], [4.267, 9.809, 8.867], [3.304, 1.5, 11.795], [9.727, 3.304, 13.721], [3.839, 10.495, 12.234], [1.011, 0.326, 6.82], [6.202, 9.382, 6.946], [8.395, 0.454, 12.0], [4.406, 6.244, 7.288], [1.91, 1.123, 5.718], [3.037, 5.492, 7.679], [6.726, 3.792, 5.259], [10.164, 8.204, 6.707], [1.035, 6.286, 10.136], [9.757, 1.384, 11.863], [2.415, 2.054, 13.062], [8.463, 3.609, 11.433], [7.624, 4.59, 7.677], [2.353, 9.141, 10.497], [8.164, 0.16, 13.577], [4.352, 2.747, 11.544], [2.723, 1.168, 10.278], [8.337, 10.475, 7.937], [10.288, 6.881, 9.248], [7.386, 8.302, 8.985], [1.851, 3.907, 9.386], [8.482, 9.565, 11.166], [5.408, 3.419, 7.54], [9.9, 5.67, 8.242], [3.124, 9.044, 11.931], [5.492, 6.916, 12.005], [10.489, 1.35, 7.525], [3.357, 1.663, 6.245], [1.505, 4.817, 10.662], [8.288, 2.269, 6.605], [0.453, 3.95, 11.535], [2.802, 4.961, 11.601], [10.586, 6.91, 13.484], [7.969, 8.192, 10.483], [9.252, 4.658, 5.755], [2.946, 2.609, 7.526], [0.332, 9.541, 6.094], [4.224, 7.864, 11.829], [2.288, 4.052, 7.854], [7.985, 3.82, 6.287], [8.599, 2.178, 9.241], [7.628, 2.663, 10.447], [4.647, 9.438, 7.326], [2.784, 10.277, 9.411], [0.233, 6.815, 6.072], [1.908, 10.267, 8.044], [6.268, 4.406, 8.53], [8.918, 1.454, 7.843], [4.84, 5.424, 5.922], [4.166, 4.265, 12.141], [10.433, 8.205, 8.321], [2.082, 8.686, 13.093], [6.441, 3.605, 9.894], [7.622, 9.087, 7.6], [9.195, 7.16, 10.396], [4.16, 0.255, 6.473], [5.475, 5.844, 8.497], [9.79, 3.003, 12.146], [4.175, 7.852, 7.079], [10.364, 5.351, 6.71], [8.543, 8.26, 6.547], [1.026, 4.237, 6.853], [0.982, 8.099, 14.107], [8.953, 8.479, 17.043], [4.233, 2.712, 5.329], [7.196, 1.339, 11.298], [5.255, 3.833, 5.944], [8.002, 7.679, 14.779], [6.958, 1.045, 24.412], [1.353, 9.678, 19.974], [6.962, 4.544, 24.422], [1.707, 1.042, 24.413], [6.182, 1.094, 20.846], [3.003, 9.785, 24.044], [5.135, 3.828, 16.607], [5.643, 10.359, 17.307], [9.728, 2.792, 22.653], [1.902, 0.369, 18.342], [3.898, 0.712, 16.923], [6.847, 9.546, 15.978], [9.4, 8.044, 24.465], [7.006, 6.291, 22.461], [7.054, 2.895, 20.398], [10.113, 5.417, 16.383], [7.003, 9.794, 22.455], [1.642, 6.295, 20.299], [5.621, 7.882, 20.79], [2.885, 4.539, 20.051], [5.92, 4.503, 20.902], [7.008, 2.801, 22.459], [8.282, 4.508, 19.94], [9.352, 4.504, 18.144], [1.755, 6.288, 22.461], [3.005, 2.788, 24.046], [6.959, 8.046, 24.414], [7.005, 6.147, 20.204], [9.177, 0.734, 16.99], [8.255, 9.791, 24.039], [4.475, 9.787, 22.653], [0.341, 1.042, 22.939], [8.256, 2.79, 24.043], [10.515, 9.297, 14.623], [8.256, 6.291, 24.046], [3.004, 6.286, 24.048], [0.34, 8.041, 22.94], [4.148, 8.038, 24.471], [4.368, 7.836, 19.144], [4.153, 4.537, 24.473], [2.815, 8.277, 20.342], [5.589, 8.039, 22.943], [10.661, 6.043, 18.806], [4.478, 6.289, 22.66], [6.662, 9.665, 20.403], [1.707, 8.038, 24.416], [0.344, 4.542, 22.943], [0.282, 3.27, 18.612], [9.593, 7.894, 18.839], [9.4, 1.039, 24.464], [9.727, 9.792, 22.647], [7.409, 10.316, 18.554], [4.148, 1.033, 24.466], [1.758, 2.798, 22.46], [2.675, 4.768, 16.774], [0.544, 4.612, 20.903], [0.915, 1.074, 20.77], [3.951, 4.558, 18.281], [5.594, 4.541, 22.947], [8.553, 1.848, 19.24], [1.475, 2.97, 20.15], [1.02, 8.321, 18.307], [4.48, 2.791, 22.659], [1.754, 9.789, 22.457], [9.403, 4.54, 24.467], [5.589, 1.039, 22.941], [5.001, 9.831, 19.222], [7.13, 7.57, 16.778], [1.711, 4.541, 24.421], [0.294, 7.991, 20.762], [9.728, 6.291, 22.657], [8.817, 0.565, 18.446], [7.7, 3.76, 17.123], [5.288, 5.356, 11.671], [2.921, 6.482, 18.528], [1.75, 7.514, 15.436], [7.968, 5.458, 13.61], [5.866, 6.969, 13.614], [9.734, 10.098, 19.234], [2.644, 1.395, 17.499], [2.644, 3.282, 14.688], [1.946, 2.01, 16.306], [1.429, 4.678, 14.406], [3.038, 2.521, 18.542], [5.865, 3.073, 18.72], [10.029, 5.189, 14.316], [5.286, 8.239, 17.354], [7.132, 6.463, 14.329], [6.328, 3.09, 17.201], [1.46, 6.402, 16.972], [6.612, 5.97, 15.701], [8.014, 8.108, 20.195], [4.169, 4.122, 13.756], [8.794, 9.892, 15.292], [8.055, 6.438, 18.31], [5.419, 6.044, 18.897], [6.453, 1.662, 16.706]]}, "run_times": ["melt and quench of 2 cells with the learned potential PET-MAD, 64 runs (170 atoms): 2,089 to 5,265 s each on 4 vCPUs (AMD EPYC, Intel Xeon).", "r²SCAN relaxation, 128 runs (170 atoms): 126 to 1,198 s each on 16 vCPUs (AMD EPYC, Intel Xeon).", "HSE06 single point, 4 runs (170 atoms): 763 to 935 s each on 16 vCPUs (Intel Xeon)."]}